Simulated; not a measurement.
{"formula": "Nb2Pt3", "space_group": "Immm", "property": "relaxed structure and formation energy", "method": {"name": "r²SCAN", "program": "our DFT code", "known_error": "On alloys and other crystals with few anions or none in our tests, it missed measured formation enthalpies by 0.05 eV per atom and volumes by 1.5% on average."}, "notes": ["A learned potential took the relaxation's first steps, and DFT finished it. No distortion of lower symmetry was looked for, except any that an order of spins or orbitals brings, so the crystal may be unstable against one.", "The values with spin–orbit coupling rest on a further run, with no atom moved. All the others leave it out. In our tests on six compounds, our DFT code and VASP differed by 0.01 eV per atom on average in the coupling's effect on the formation energy.", "The hull is built from a list of measured and predicted phases of these elements, in the same method. Most of those were relaxed by a learned potential and then loosely by DFT, which in a few left the potential's cell as it was.", "In our tests the cohesive energies of 22 transition metals missed by 0.4 eV per atom on average, and a compound carries its elements' errors in proportion.", "The states at the Fermi level are averaged over about 0.1 eV.", "A label such as Pt1 counts that element's sites, in the structure's order.", "The formation energy is relative to bcc Nb and fcc Pt.", "Our list of phases has no other structure of this formula, so none was compared."], "structure": {"cell": {"a": 2.796, "b": 4.02, "c": 14.281}, "sites": [["Nb", "4i", 0, 0, 0.3933], ["Pt", "2a", 0, 0, 0], ["Pt", "4i", 0, 0, 0.1977]], "relaxed_in": "r²SCAN", "before_relaxation": {"source": "a calculated one from the Alexandria database", "space_group": "Immm", "cell": {"a": 2.826, "b": 4.044, "c": 14.332}, "sites": [["Nb", "4i", 0, 0, 0.3938], ["Pt", "2a", 0, 0, 0], ["Pt", "4i", 0, 0, 0.1977]]}}, "values": {"formation_energy_eV_per_atom": -0.725, "energy_above_hull_meV_per_atom": 21, "cohesive_energy_eV_per_atom": 6.71, "band_gap_eV": 0.0, "states_at_fermi_level_per_eV_per_atom": 0.56, "unenhanced_sommerfeld_coefficient_mJ_per_K2_per_mol_of_atoms": 1.32, "density_g_per_cm3": 15.95, "volume_Å3_per_atom": 16.05, "magnetic_order": "none", "formation_energy_with_spin_orbit_eV_per_atom": -0.71, "band_gap_with_spin_orbit_eV": 0.0, "states_at_fermi_level_with_spin_orbit_per_eV_per_atom": 0.57, "dimensions_of_bonding": 3, "is_polar": false, "nearest_neighbours_Å": {"Nb–Pt": 2.77, "Pt–Pt": 2.8}, "neighbours": {"Nb": "9 Pt (4 at 2.77, 1 at 2.79 and 4 at 2.88 Å) and 3 Nb (2 at 2.80 and 1 at 3.05 Å) [cuboctahedron]", "Pt1": "4 Pt (2 at 2.80 and 2 at 2.82 Å) and 8 Nb at 2.88 Å [cuboctahedron]", "Pt2": "5 Nb (4 at 2.77 and 1 at 2.79 Å) and 7 Pt (2 at 2.80, 1 at 2.82 and 4 at 2.87 Å) [cuboctahedron]"}, "lowest_mixture_of_other_formulas": [{"formula": "NbPt2", "space_group": "Immm", "share_of_atoms": 0.6, "formation_energy_eV_per_atom": -0.77, "structure_is_from": "the Materials Project"}, {"formula": "NbPt", "space_group": "P4/mmm", "share_of_atoms": 0.4, "formation_energy_eV_per_atom": -0.71, "structure_is_by_analogy": true}], "energy_above_that_mixture_meV_per_atom": 21}, "notes_on_the_results": {"notes": ["The relaxed crystal is itself among the listed phases, one from Alexandria.", "No lower state came from starting with parallel or opposed spins."]}, "run_times": {"relaxation_and_ground_state": ["The learned potential PET-MAD, first guess at the structure, which DFT may not use (5 atoms): 12 s on 4 vCPUs (AMD EPYC).", "Our DFT code, r²SCAN single point, 10 runs: from 5 s (5 atoms, 400 k-points, light settings) to 55 s (10 atoms, 196 k-points, spin-polarised, light settings) on 4 vCPUs, summing to 3.8 min.", "Our DFT code, r²SCAN single point, 3 runs (10 atoms, spin-polarised, light settings): from 18 s to 32 s (both of those: 240 k-points) on 16 vCPUs (AMD EPYC), summing to 73 s.", "Our DFT code, r²SCAN relaxation (5 atoms, 480 k-points, 6 steps): 31 s on 4 vCPUs (Intel Xeon).", "Our DFT code, r²SCAN single point with band energies (5 atoms, 560 k-points, bands at 420 k-points): 17 s on 4 vCPUs (AMD EPYC).", "Our DFT code, r²SCAN single point with density of states (5 atoms, 288 k-points, 2,304-point k-mesh for the density of states): 14 s on 4 vCPUs (AMD EPYC).", "Our DFT code, r²SCAN+SOC single point with density of states (5 atoms, 288 k-points, 2,304-point k-mesh for the density of states): 46 s on 16 vCPUs (AMD EPYC).", "Together these used 52 vCPU-minutes."]}}